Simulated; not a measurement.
{"film": "amorphous In–Ga–Zn oxide (In:Ga:Zn = 4:2:3)", "atoms_in_a_cell": {"In": 32, "Ga": 16, "Zn": 24, "O": 96}, "method": "Plane-wave PAW calculations in our DFT code, on periodic amorphous cells of about 72 metal atoms, which a learned potential quenched and r²SCAN relaxed. The other methods are single points there, and the nuclei are at rest. DD-PBE0 has 1/ε∞ of exact exchange, and HISS is a double range-separated hybrid. DD-RSH-CAM has Thomas and Fermi's range here, counting the d shells, which isn't fitted to ε(q) as the published method's is. In the gaps that share is 0.267 and that range 1.28 Å⁻¹, while for ε∞ DD-PBE0's share is 1.11 over r²SCAN's ε∞ of the cell. The structures are from the one k-point (¼, ¼, ¼), and the levels and masses from a 2×2×2 mesh that includes Γ. Permittivities are by perturbation theory, with the field on a shifted 2×2×2 mesh. The middle of the smooth cutoff is at 540 eV, or 510 in the hybrids and 570 in TASK, and the ageing's trials were at 330.", "film's_making": "The film is modelled by 6 cubic, periodic and stoichiometric cells of 168 atoms, with no surface and no hydrogen of their own. A learned potential cooled each from a melt, at 10 K/ps from 1,900 to 700 K, at no pressure. 2 more of this film's cells were dropped for beginning to crystallise. r²SCAN relaxed the cells to zero pressure, though a cube keeps a shear stress of about 1 GPa, and aged them: it put a vacancy (neutral, and +2) or a proton at each O, or a hydride beside each metal atom, relaxed, undid that and relaxed again, and kept any form that was over 0.04 eV lower with no O–O or metal–metal bond. A wider search can still find lower ones. A sputtered or ALD film isn't made so, and its structure may differ.", "definitions": "The gap is from the highest filled level to the lowest empty one. The former is a localised tail state, so it isn't a Tauc gap. An edge's zero is the electrostatic potential within 0.5 Å of the O nuclei, less the free atom's, as a mean. It depends on the PAW datasets, so only changes between films in one method mean anything. Those aren't band offsets, since the zero moves with O's neighbours, as a core level does. The mass is the mean of three at the conduction band's minimum, with no carriers. The ions' part is harmonic and at fixed strain, and one soft mode can raise it greatly, so a film's is its cells' median. A metal atom is bonded to each O within 2.65 Å for In, 2.4 for Ga and 2.5 for Zn. The number of atoms that a state is spread over is the inverse of the sum of their shares' squares. Bragg strength is the mean of the three largest |⟨exp(ik·r)⟩|², and crystal-like atoms are counted by Steinhardt's q₆, each for the more ordered of the cations and the anions. A cell that passed 0.35 or 25% was dropped.", "known_errors": "In one cell of InGaZnO₄, Γ alone gave gaps within 0.05 eV (1.1%) of this mesh's in r²SCAN, TASK, HSE06, PBE0, DD-RSH-CAM and G₀W₀, and finer meshes raised r²SCAN's ε∞ by 0.4%. G₀W₀'s gap there, at Γ, was 21% wider from HSE06 than from r²SCAN. Before any ageing, eight cells of InGaZnO₄ that were three times as large had mean gaps at Γ 11 ± 4% narrower in r²SCAN and 7 ± 2% in HSE06 than eight of this size (with standard errors). So the gap isn't converged in size, probably since a larger cell holds a deeper tail state. In r²SCAN those cells were 1.3 ± 0.8% denser, and their mean bonds 0.1 to 0.2% longer. For ten cells drawn at random across the films, r²SCAN in VASP (at 600 eV, with its own PAW datasets) gave gaps at Γ 1.2 to 2.7% narrower than our DFT code's, and pressures of 0.8 to 1.1 GPa, which our DFT code's stiffnesses turn into 0.8 to 1.2% more volume. With harder datasets, at 750 eV and Γ alone, one of them had −0.6 GPa.", "lab_check": "Against measured films, r²SCAN's densities of InGaZnO₄, In₂O₃ and Ga₂O₃ were 2.3% off and the peaks of six bond lengths 0.9% (root mean squares), within our bars of 5 and 2%. Ten measured gaps, of eight compositions from In:Ga:Zn 1:0:1 to Ga₂O₃, were compared with the nearest of ours. On average HSE06's were 21% too narrow, which misses our bar of 15%, r²SCAN's 56%, TASK's 25% and those of G₀W₀ on r²SCAN 6%, while HISS's were 8% too wide, DD-PBE0's 9% and DD-RSH-CAM's 34%. A measured gap is an extrapolated onset, which leaves out the tail states that set these. HSE06's changes with composition were off by 18% of the measured changes (0.14 eV), within our bar of 50%. With no bar set, for InGaZnO₄ and Ga₂O₃ the root of DD-PBE0's ε∞ was 3 to 5% under the refractive index at 620 to 980 nm, and that ε∞ with the ions' part was 1 and 10% over the static permittivity. The masses and edges weren't checked.", "cell": 6, "structure_in_r²SCAN": {"cube's_side_Å": 13.0345, "positions_Å": ["In 9.790 1.718 2.995", "In 12.986 4.400 6.277", "In 8.299 5.795 10.443", "In 3.166 2.092 6.785", "In 10.701 9.319 4.673", "In 6.302 7.349 12.635", "In 3.032 8.916 9.097", "In 10.849 8.330 11.241", "In 12.022 12.553 1.365", "In 4.995 9.136 6.542", "In 1.295 4.179 11.895", "In 5.277 6.317 9.143", "In 11.160 12.796 5.277", "In 8.749 2.441 10.785", "In 6.502 2.594 5.098", "In 12.539 6.413 0.133", "In 8.506 1.164 7.660", "In 0.098 6.940 3.764", "In 5.130 5.298 5.878", "In 6.166 11.514 1.719", "In 5.614 12.892 7.696", "In 8.779 11.283 9.983", "In 5.224 3.866 11.941", "In 13.020 6.447 9.189", "In 3.245 5.557 0.921", "In 1.233 9.618 5.915", "In 2.505 3.965 4.228", "In 0.973 12.499 7.719", "In 11.691 2.654 13.024", "In 3.932 0.685 12.813", "In 8.607 10.750 6.878", "In 8.210 4.205 0.385", "Ga 10.465 3.615 8.585", "Ga 6.067 9.161 10.307", "Ga 9.934 3.239 5.424", "Ga 3.501 12.044 10.445", "Ga 7.791 5.683 3.646", "Ga 7.588 7.860 5.615", "Ga 11.201 0.379 8.825", "Ga 0.732 10.929 3.226", "Ga 6.082 3.353 8.594", "Ga 3.950 9.947 12.917", "Ga 10.254 6.360 5.832", "Ga 11.416 11.470 11.560", "Ga 6.624 1.640 1.636", "Ga 1.369 1.154 1.976", "Ga 9.889 7.946 8.305", "Ga 3.294 7.559 3.933", "Zn 8.217 10.014 12.688", "Zn 5.303 3.888 2.597", "Zn 6.391 0.585 10.655", "Zn 2.212 7.422 11.333", "Zn 3.712 1.903 9.816", "Zn 3.717 10.362 3.223", "Zn 8.130 5.034 7.218", "Zn 0.704 0.711 11.517", "Zn 1.004 1.206 4.764", "Zn 9.077 7.072 0.951", "Zn 2.449 6.720 6.621", "Zn 12.694 3.706 2.752", "Zn 9.206 11.355 2.664", "Zn 3.303 12.196 5.663", "Zn 6.173 11.191 4.763", "Zn 1.701 8.541 1.349", "Zn 7.790 9.002 2.687", "Zn 0.446 2.729 9.252", "Zn 12.838 9.483 9.084", "Zn 1.132 10.385 11.554", "Zn 11.410 9.052 1.583", "Zn 2.884 4.641 8.964", "Zn 4.130 0.728 3.320", "Zn 8.828 0.063 0.006", "O 11.087 4.670 5.448", "O 8.163 6.149 12.523", "O 10.775 7.713 0.306", "O 3.890 5.680 7.631", "O 1.593 7.905 4.747", "O 1.428 3.025 5.875", "O 3.894 11.662 12.237", "O 10.745 12.839 12.800", "O 10.286 0.074 7.227", "O 7.410 10.816 3.343", "O 2.277 9.123 12.548", "O 7.655 8.499 0.787", "O 0.151 11.995 12.009", "O 2.917 8.665 7.018", "O 4.408 8.910 4.460", "O 9.664 4.286 10.036", "O 3.000 0.924 4.872", "O 7.286 2.041 9.200", "O 6.938 0.862 6.239", "O 5.732 1.906 3.250", "O 9.375 8.269 6.162", "O 6.605 7.341 10.464", "O 8.194 0.324 11.205", "O 11.730 8.008 8.469", "O 0.459 10.510 7.624", "O 5.112 12.482 9.689", "O 12.864 4.380 0.507", "O 12.990 7.643 1.822", "O 8.678 5.462 2.067", "O 7.027 9.676 5.962", "O 0.036 2.556 11.251", "O 9.873 11.129 5.303", "O 12.214 3.776 8.169", "O 6.505 3.880 6.784", "O 9.698 2.931 12.610", "O 12.130 6.631 11.151", "O 5.132 9.243 8.727", "O 10.525 12.729 3.020", "O 3.477 4.218 2.449", "O 9.835 9.404 2.753", "O 7.289 3.862 11.491", "O 8.149 11.487 0.905", "O 9.907 10.237 11.746", "O 5.790 0.296 0.745", "O 1.645 6.239 12.725", "O 10.734 12.045 9.916", "O 4.865 1.881 8.114", "O 2.325 2.745 8.691", "O 5.023 1.794 11.394", "O 7.412 7.526 3.799", "O 0.167 1.213 0.585", "O 1.192 8.139 9.732", "O 4.995 11.399 6.336", "O 9.269 3.217 7.156", "O 0.051 0.052 5.931", "O 3.366 5.979 4.922", "O 7.047 5.157 8.849", "O 9.382 7.523 10.059", "O 3.640 7.135 10.085", "O 12.451 10.595 1.753", "O 4.766 4.167 9.794", "O 2.623 0.624 10.980", "O 9.831 6.120 7.643", "O 3.179 3.759 12.605", "O 8.386 1.280 1.548", "O 5.105 5.755 13.029", "O 4.901 11.970 3.447", "O 10.933 1.813 4.832", "O 0.508 4.950 4.000", "O 11.188 2.859 2.040", "O 2.076 10.151 2.258", "O 6.325 3.360 0.990", "O 12.340 9.817 10.947", "O 2.948 7.234 2.170", "O 3.108 0.885 1.625", "O 6.097 7.158 6.525", "O 6.249 4.759 4.033", "O 7.733 12.178 8.228", "O 2.363 10.747 9.919", "O 8.530 5.767 5.353", "O 1.136 2.479 3.208", "O 11.357 7.325 4.696", "O 0.518 12.804 2.943", "O 2.923 0.005 7.475", "O 7.241 10.359 10.979", "O 0.742 6.070 7.197", "O 2.166 11.012 4.725", "O 4.252 3.340 5.400", "O 4.826 9.973 1.472", "O 9.267 9.742 8.512", "O 1.270 4.947 9.970", "O 8.508 2.919 4.278", "O 12.990 0.700 9.038", "O 12.655 10.079 4.549", "O 5.075 8.924 11.886", "O 10.165 1.830 9.271"], "greatest_shear_stress_from_being_held_cubic_GPa": 0.5}, "network_in_r²SCAN": {"percent_of_atoms_by_their_number_of_bonds": {"In": {"4": 9, "5": 59, "6": 31}, "Ga": {"4": 62, "5": 38}, "Zn": {"4": 75, "5": 25}, "O": {"3": 48, "4": 51, "5": 1}}, "bonds'_quartiles_Å": {"In–O": [2.098, 2.15, 2.194], "Ga–O": [1.837, 1.872, 1.916], "Zn–O": [1.955, 1.989, 2.048]}, "percent_of_linked_polyhedra_that_share": {"a corner": 80, "an edge": 20, "a face": 0}, "radius_of_a_cell's_widest_void_to_the_nuclei_Å": 2.5, "Bragg_strength": 0.19, "percent_of_crystal-like_atoms": 0, "mean_Bader_charges_e": {"In": 1.93, "Ga": 1.94, "Zn": 1.31, "O": -1.29}}, "edge_states_in_HSE06": {"highest_filled": {"atoms_that_it_is_spread_over": 7, "percent_on": {"In": 1, "Ga": 1, "Zn": 14, "O": 84}}, "lowest_empty": {"atoms_that_it_is_spread_over": 148, "percent_on": {"In": 29, "Ga": 7, "Zn": 13, "O": 51}}}, "warnings_on_these_values": ["permittivities: soft_polar_mode"], "values": {"gap, in eV": {"r²SCAN": 1.01, "TASK": 1.96, "HSE06": 2.14, "HISS": 3.04, "DD-PBE0": 3.0, "DD-RSH-CAM": 3.82, "G₀W₀ on r²SCAN": 2.57}, "valence edge against a reference at the O atoms, in eV": {"r²SCAN": -10.0, "TASK": -10.48, "HSE06": -10.84, "HISS": -11.86, "DD-PBE0": -11.37, "DD-RSH-CAM": -12.23}, "conduction edge against a reference at the O atoms, in eV": {"r²SCAN": -8.98, "TASK": -8.52, "HSE06": -8.7, "HISS": -8.82, "DD-PBE0": -8.38, "DD-RSH-CAM": -8.41}, "electron's effective mass, in m₀": {"r²SCAN": 0.225, "TASK": 0.282, "HSE06": 0.253}, "optical permittivity ε∞": {"r²SCAN": 4.11, "DD-PBE0": 3.67}, "ions' part of the static permittivity": {"r²SCAN": 10.0}, "density, in g/cm³": {"r²SCAN": 5.92}, "mean In–O bond, in Å": {"r²SCAN": 2.158}, "mean Ga–O bond, in Å": {"r²SCAN": 1.894}, "mean Zn–O bond, in Å": {"r²SCAN": 2.018}, "mean number of bonds of In": {"r²SCAN": 5.22}, "mean number of bonds of Ga": {"r²SCAN": 4.38}, "mean number of bonds of Zn": {"r²SCAN": 4.25}, "mean number of bonds of O": {"r²SCAN": 3.53}}, "ageing_in_r²SCAN": {"trials": 360, "of_which_lowered_the_cell": 0, "lower_forms_taken": 0, "each_cell's_fall_in_energy_eV": [0.0], "like_trials_afterwards_at_random_sites": 24, "falls_of_over_0.04_eV_in_those": []}, "note_on_the_runs": "A run of the ageing, or of its test, holds dozens to hundreds of relaxations, of which only the longest gives the steps and atoms below. A figure in a warning there is one run's.", "run_times": ["anneals by molecular dynamics, and relaxations with a learned potential, and not DFT, 7 runs (168 atoms): 143 to 1,125 s each on one shared H100.", "r²SCAN relaxation of the atoms and the volume, in our DFT code (168 atoms): 16 s on one H200.", "r²SCAN relaxations that age the cell, in our DFT code, 2 runs (167 to 169 atoms): 310 to 1,223 s each on one H200.", "permittivities by perturbation theory, in r²SCAN and then DD-PBE0, in our DFT code (168 atoms): 173 s on one H200.", "single points in r²SCAN, TASK, HSE06, HISS, DD-PBE0, DD-RSH-CAM, with the search for lower states, in our DFT code (168 atoms): 209 s on one H200.", "G₀W₀ on r²SCAN, in our DFT code (168 atoms): 46 s on one H200.", "effective masses by perturbation theory, in r²SCAN, TASK and HSE06, in our DFT code (168 atoms): 22 s on one H200.", "r²SCAN relaxations that test the cell's ageing, in our DFT code (167 atoms): 91 s on one H200."]}